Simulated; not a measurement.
{"formula": "LiNbO3", "space_group": "R-3", "property": "effective masses", "method": {"name": "r²SCAN without spin–orbit coupling or phonons, as the bare bands' conductivity masses, averaged over each edge's carriers at 300 K", "program": "The DFT code and BoltzTraP2 26.3.1", "known_error": "We have no test on bands as narrow as its electrons', whose masses depend strongly on the functional, and whose real carriers often hop as small polarons, while in our tests the holes' masses of nine semiconductors were 13% off HSE06's."}, "notes": ["A carrier's mass is the harmonic mean over directions.", "The distance to the next band is the least at one k-point, among the states within 0.1 eV of the edge.", "Coordinates of k are in the reciprocal axes of the conventional cell.", "The remaining notes are on the crystal's structure and ground state.", "A real form can lie above another if it is made at high pressure or temperature. DFT can also misrank two forms, as r²SCAN puts rutile above anatase, and hcp Co above bcc.", "In a wide-gap oxide of Ti, V, Nb, Ta, Mo or W, the gap in r²SCAN is typically 0 to 15% below the measured edge of absorption, by our tests."], "structure": {"cell": {"a": 5.209, "c": 14.219}, "sites": [["Li", "6c", 0, 0, 0.1433], ["Nb", "6c", 0, 0, 0.3562], ["O", "18f", 0.029, 0.3173, 0.2556]], "relaxed_in": "r²SCAN", "starting_structure": "a measured one from the Crystallography Open Database"}, "values": {"electron_mass_mₑ": 3.5, "electron_masses_by_direction_mₑ": {"in the ab plane": 2.5, "along c": 19}, "electron_density_of_states_mass_mₑ": 14, "effective_density_of_conduction_states_at_300_K_per_cm3": 1.4e+21, "conduction_bottom_at": "near k = (0.5, −0.47, 0.37)", "distance_to_the_next_conduction_band_eV": 0.02, "hole_mass_mₑ": 2.3, "hole_masses_by_direction_mₑ": {"in the ab plane": 1.9, "along c": 3.9}, "hole_density_of_states_mass_mₑ": 8.1, "effective_density_of_valence_states_at_300_K_per_cm3": 5.7e+20, "valence_top_at": "near k = (0.5, −0.47, 0.37)", "distance_to_the_next_valence_band_eV": 0.1}, "ground_state": {"method": "r²SCAN", "program": "dft", "energy_above_hull_meV_per_atom": 31, "magnetic_order": "none"}, "notes_on_the_results": {"notes": ["The remaining notes are on the crystal's structure and ground state.", "The crystal lies 31 meV per atom above another structure of this formula, a measured one (COD 2101175) in space group R3c."]}, "run_times": {"this_property": ["r²SCAN single point with band energies, 2 runs (10 atoms, 98 k-points): 3 s (bands at 2 k-points) and 6 s (bands at 78 k-points) on 4 vCPUs.", "r²SCAN single point with band energies, 4 runs (10 atoms, 98 k-points): from 3 s (bands at 279 k-points) to 6 s (bands at 320 k-points) on 16 vCPUs, summing to 16 s.", "BoltzTraP2, band interpolation and Boltzmann transport (10 atoms, 7 bands, 591 irreducible k-points): 12 s on 4 vCPUs (Intel Xeon).", "Together these used 5.7 vCPU-minutes."]}}